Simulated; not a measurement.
{"formula": "C7H6BNO3", "space_group": "P2_1/c", "property": "spin–orbit splittings at the band edges", "method": {"name": "r²SCAN with spin–orbit coupling", "program": "dft", "known_error": "In our tests on 11 semiconductors with no atom heavier than tellurium, r²SCAN's split-off energies were typically 5% under the measured ones (in Carrier and Wei, arXiv:cond-mat/0403409), while its gaps are usually too narrow, and its spin splittings have had only one test against measurement (Sakano et al., arXiv:1205.3005)."}, "notes": ["The bands, and so the gap, were made self-consistent with spin–orbit coupling, with no atom moved.", "The crystal has an inversion, which with time reversal keeps every level twofold, so no band's spins are split.", "Coordinates of k are in the reciprocal axes of the conventional cell.", "The remaining notes are on the crystal's structure and ground state.", "In a crystal of molecules, the gap in r²SCAN+rVV10 was typically 35 to 45% narrower than by G₀W₀ in our tests."], "structure": {"cell": {"a": 8.817, "b": 6.277, "c": 12.893, "beta": 109.52}, "sites": [["C", "4e", 0.0713, 0.0873, 0.3881], ["C", "4e", 0.1231, 0.0392, 0.2997], ["C", "4e", 0.1236, 0.2283, 0.949], ["C", "4e", 0.2231, 0.1784, 0.2696], ["C", "4e", 0.2265, 0.0872, 0.9213], ["C", "4e", 0.273, 0.1345, 0.8297], ["C", "4e", 0.3707, 0.5195, 0.2946], ["H", "4e", -0.0114, 0.5194, 0.9084], ["H", "4e", 0.0845, 0.6069, 0.7537], ["H", "4e", 0.083, 0.1901, 0.0174], ["H", "4e", 0.2629, 0.1417, 0.2007], ["H", "4e", 0.3232, 0.7017, 0.1193], ["H", "4e", 0.4933, 0.6943, 0.8344], ["B", "4e", 0.2963, 0.6147, 0.488], ["O", "4e", 0.2667, 0.6706, 0.5801], ["O", "4e", 0.3997, 0.7419, 0.4536], ["O", "4e", 0.4013, 0.5016, 0.2062], ["N", "4e", 0.4271, 0.6903, 0.3572]], "relaxed_in": "r²SCAN+rVV10", "starting_structure": "a measured one from the Crystallography Open Database"}, "values": {"r²SCAN_gap_without_the_coupling_eV": 3.52, "r²SCAN_gap_with_the_coupling_eV": 3.52, "valence_top_at": "near k = (0, 0.33, 0)", "conduction_bottom_at": "near k = (0, 0.33, 0)", "valence_spin_splitting_meV": 0, "valence_spin_splitting_coefficient_α_eV_Å": 0, "conduction_spin_splitting_meV": 0, "conduction_spin_splitting_coefficient_α_eV_Å": 0}, "ground_state": {"method": "r²SCAN+rVV10", "program": "dft", "energy_above_hull_meV_per_atom": 315, "magnetic_order": "none"}, "notes_on_the_results": {"notes": ["Without the coupling, neither edge is a threefold level that lies clear of the other bands, so no split-off energy is given."]}, "run_times": {"this_property": ["r²SCAN single point, 2 runs (72 atoms): 7 s (18 k-points) and 62 s (60 k-points) on 16 vCPUs.", "r²SCAN single point with band energies, 3 runs (72 atoms, 18 k-points): from 7 s (bands at 8 k-points) to 18 s (bands at 54 k-points) on 16 vCPUs (AMD EPYC), summing to 35 s.", "r²SCAN+SOC single point with band energies (72 atoms, 18 k-points, with a search for the band edges over many further k-points): 26 s on 16 vCPUs (AMD EPYC).", "Together these used 35 vCPU-minutes."]}}